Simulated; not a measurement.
{"formula": "BaSc2O4", "space_group": "Cmcm", "property": "relaxed structure and formation energy", "method": {"name": "r²SCAN", "program": "dft", "known_error": "On oxides and halides in our tests, it missed measured formation enthalpies by 0.07 eV per atom and volumes by 1% on average. Its competing phases and elements may have used any of our builds. Put on one zero, their energies agreed within 0.13 meV per atom in nine of ten, but about one magnetic run in fifty ended in another state."}, "notes": ["A learned potential took the relaxation's first steps, and DFT finished it. No distortion of lower symmetry was looked for, except any that an order of spins or orbitals brings, so the crystal may be unstable against one.", "The hull is built from a list of measured and predicted phases of these elements, in the same method. Most of those were relaxed by a learned potential and then loosely by DFT, which in a few left the potential's cell as it was.", "In our tests the cohesive energies of 22 transition metals missed by 0.4 eV per atom on average, and a compound carries its elements' errors in proportion.", "A label such as O1 counts that element's sites, in the structure's order.", "The formation energy is relative to bcc Ba, hcp Sc (ferromagnetic in r²SCAN, unlike the real metal; the moments lower that metal by about 40 meV per Sc atom) and O₂ molecules.", "The gap in r²SCAN is typically 20 to 30% too narrow, by our tests."], "values": {"formation_energy_eV_per_atom": -3.515, "energy_above_hull_meV_per_atom": 88, "cohesive_energy_eV_per_atom": 6.58, "band_gap_eV": 3.1, "gap_is_direct": false, "least_direct_gap_eV": 3.17, "density_g_per_cm3": 5.12, "volume_Å3_per_atom": 13.49, "magnetic_order": "none", "dimensions_of_bonding": 3, "is_polar": false, "nearest_neighbours_Å": {"Sc–O": 2.06, "Ba–O": 2.61}, "neighbours": {"Ba": "8 O (2 at 2.61, 4 at 2.71 and 2 at 2.97 Å) [1 more O at 3.28 Å]", "Sc": "6 O at 2.06 to 2.31 Å [ScO₆ octahedron, uneven bonds, angles 79 to 101°]", "O1": "4 Sc at 2.31 Å and 2 Ba at 2.97 Å", "O2": "2 Sc at 2.06 Å (146° apart) and 2 Ba at 2.61 Å", "O3": "3 Sc (2 at 2.10 and 1 at 2.13 Å) and 2 Ba at 2.71 Å"}, "shortest_distances_of_other_pairs_Å": {"Ba–Ba": 3.25, "Sc–Sc": 3.25, "Ba–Sc": 3.33}, "lowest_mixture_of_other_formulas": [{"formula": "Ba3Sc4O9", "space_group": "R-3", "share_of_atoms": 0.762, "formation_energy_eV_per_atom": -3.522, "structure_is_by_analogy": true}, {"formula": "Sc2O3", "space_group": "Ia-3", "share_of_atoms": 0.238, "formation_energy_eV_per_atom": -3.857, "structure_is_from": "the Materials Project"}], "energy_above_that_mixture_meV_per_atom": 87}, "measured": ["Measured on BaSc2O4 (C2/c): volume 14.01 Å³/atom (diffraction)."], "structure": {"cell": {"a": 3.25, "b": 10.64, "c": 10.92}, "sites": [["Ba", "4c", 0, 0.1104, 0.25], ["Sc", "8f", 0, 0.3629, 0.0691], ["O", "4a", 0, 0, 0], ["O", "4c", 0, 0.419, 0.25], ["O", "8f", 0, 0.2593, 0.5976]], "relaxed_in": "r²SCAN", "before_relaxation": {"source": "a calculated one from the Alexandria database", "space_group": "Cmcm", "cell": {"a": 3.287, "b": 10.742, "c": 11.003}, "sites": [["Ba", "4c", 0, 0.1098, 0.25], ["Sc", "8f", 0, 0.3627, 0.0691], ["O", "4a", 0, 0, 0], ["O", "4c", 0, 0.4185, 0.25], ["O", "8f", 0, 0.259, 0.5976]]}}, "notes_on_the_results": {"notes": ["Through its 8 O, Ba shares faces with 2 Ba, edges with 10 Sc, and corners with 2 Ba and 4 Sc. Through its 6 O, Sc shares edges with 5 Ba and 5 Sc, and corners with 2 Ba and 3 Sc (Sc–O–Sc 146 to 180°).", "The crystal lies 88 meV per atom above another structure of this formula, a measured one (COD 1001251) in space group C2/c. That structure has a formation energy of −3.602 eV per atom and 14.0 Å³ per atom, and is listed with 42 atoms in its primitive cell. On its own mesh of k-points, that structure's gap is 4.4 eV in r²SCAN.", "The relaxed crystal is itself among the listed phases, one built by analogy.", "No moments survive from a start with parallel spins.", "The band gap is indirect, from a point near k = (0.22, 0, 0.11) to the zone-boundary point k = (0, 1, 0). The least direct gap lies at the zone-boundary point k = (0, 1, 0). Here k is in the reciprocal axes of the conventional cell."]}, "run_times": {"relaxation_and_ground_state": ["The learned potential PET-MAD, first guess at the structure, which DFT may not use (14 atoms): 11 s on 4 vCPUs (Intel Xeon).", "r²SCAN single point, 2 runs (14 atoms): 15 s (192 k-points) and 25 s (80 k-points, spin-polarised) on 4 vCPUs (AMD EPYC).", "r²SCAN relaxation (14 atoms, 80 k-points, 6 steps): 18 s on 4 vCPUs (AMD EPYC).", "r²SCAN single point with band energies (14 atoms, 80 k-points, bands at 85 k-points): 7 s on 16 vCPUs (AMD EPYC).", "r²SCAN single point with band energies (14 atoms, 80 k-points, bands at 18 k-points): 20 s on 4 vCPUs (AMD EPYC).", "Together these used 7.8 vCPU-minutes."]}}